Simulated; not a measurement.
{"formula": "Ti2GaC", "space_group": "P6_3/mmc", "property": "dilute substitutional solute", "of": {"solute": "As"}, "method": {"name": "r²SCAN supercell, relaxed in a fixed cell and corrected for its strain", "program": "dft", "known_error": "In pure non-magnetic metals, plain r²SCAN missed 22 measured heats of solution by 0.13 eV on average and up to 0.5, 32 changes of volume by 0.6 Å³ and up to 3.8, with transition metals' the worst, and 18 bindings with a vacancy by 0.07 eV and up to 0.2, and all three heats at saturation were 0.3 to 0.7 eV too high; no compound was checked."}, "notes": ["One atom of As took the place of one of Ga or C or Ti in a supercell of 96 atoms that repeats every 10.6 Å, and the atoms were relaxed in the fixed cell. Each of three unlike sites was calculated."], "values": {"replaces": "Ga", "heat_of_solution_from_its_element_eV": -1.84, "chemical_potential_of_the_replaced_atom_for_that_heat_from_its_element_eV": -0.89, "heat_of_solution_at_saturation_eV": -0.1, "change_of_volume_Å3_per_solute_atom": -2.5}, "structure": {"cell": {"a": 3.068, "c": 13.357}, "sites": [["Ti", "4f", "1/3", "2/3", 0.5855], ["Ga", "2c", "1/3", "2/3", 0.25], ["C", "2a", 0, 0, 0]], "relaxed_in": "r²SCAN", "starting_structure": "a calculated one from the Materials Project"}, "ground_state": {"method": "r²SCAN", "program": "dft", "energy_above_hull_meV_per_atom": 0, "magnetic_order": "none"}, "notes_on_the_results": {"notes": ["Its heat of solution on Ga is −1.84 eV, counted from black As (space group Cmce, not its usual form), so dissolving it gives off heat. That is for the growth of the host that favours the solute most, with a chemical potential, counted from the element at 0 K, of −0.89 eV for Ga, in equilibrium with solid Ti₃GaC₂ (structure by analogy) and solid Ti₃GaC from OQMD. The heat would be 0.65 eV on C and 3.86 eV on Ti, in the growth that favours each. So those differences needn't be site preferences. The As prefers the site of Ga to that of C by 2.65 eV where the host is grown poorest in Ga or Ti, and the site of Ga to that of C by 2.32 eV where it is poorest in C. At saturation the heat on Ga is −0.10 eV, with chemical potentials, counted from the elements at 0 K, of −1.04 eV for As and −0.18 eV for Ga, in equilibrium with solid TiAs from the Materials Project and solid Ti₃GaC₂ (structure by analogy). That heat depends on how stable solid Ti₃GaC₂ really is, for which only a predicted structure was used. With little or no cost even then, it may dissolve far beyond the dilute limit, or form a compound that isn't listed.", "With the As on Ga, relaxing moves the nearest atoms: 6 Ti by 0.03 Å inwards; 6 Ga by 0.13 Å outwards. The As stays on the site, and as nearest neighbours has 6 Ti at 2.79 Å and 6 Ga at 3.20 Å. By the cell's stress and the host's bulk modulus, each atom of As would shrink the crystal by 2.5 Å³, or 18% of a mean atom's volume. This state has no moments, and no run started with one on the solute.", "On C the As would change the volume by +13.9 Å³, and has 6 Ti at 2.34 Å. On Ti it would change the volume by +1.9 Å³, and has 3 C at 2.15 Å.", "No site between the atoms was calculated. Each cell was relaxed again after the As had been pushed 0.3 Å off its place, so that no symmetry could hold it. That gained no more than 0.02 eV. A lower form may still have been missed. Zero-point motion and the entropy of vibrations are left out."]}, "run_times": {"this_property": ["Choice of a supercell: 2 s on 16 vCPUs (Intel Xeon).", "r²SCAN single point, 3 runs (8 atoms, 2,160 k-points): 14 to 18 s each on 4 vCPUs (AMD EPYC), summing to 49 s.", "r²SCAN single point, 6 runs (96 atoms): from 76 s (18 k-points, spin-polarised) to 4.3 min (180 k-points) on 16 vCPUs (AMD EPYC), summing to 16 min.", "r²SCAN relaxation in a fixed cell, 9 runs (96 atoms, 18 k-points): from 41 s (4 steps) to 3.5 min (8 steps) on 16 vCPUs (AMD EPYC), summing to 16 min.", "Together these used 8.7 vCPU-hours.", "Its runs, timed or not, include those on the perfect crystal, but not any shared ones behind its elements' energies and its competing phases."]}}